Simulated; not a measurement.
{"formula": "Zn5SeS4", "space_group": "I-4m2", "property": "doping limits", "method": {"name": "r²SCAN supercells of the charged native defects, at one k-point, corrected for their size, and set against HSE06's band edges", "program": "VASP 6.6.1, with our DFT code for the band edges and the permittivity, and pydefect 0.10.1 for the correction", "known_error": "Where two crystals' limits differed by 0.75 eV or more, the one with the lower value had reached the higher measured carrier density in 26 of 26 p-type pairs, mostly against three oxides, and 36 of 47 n-type ones, and in wide gaps the limits can be too hopeful by 0.7 eV or more."}, "notes": ["The limits are from vacancies of Zn, Se and S; interstitial Zn, Se and S; the antisites S on Zn, Se on Zn, Zn on S and Zn on Se. Net charges are in brackets, with any spin. With its electrons paired, each is taken at its usual charges, or, if it has none, at growing charges of both signs, up to one that is too great for it, and beyond 4 only as far as its ions' full charges lead. Unpaired electrons are tried where one of those states has a level for them. A listed state needn't be the defect's stable one anywhere in the gap, and at a high charge may include carriers that the host traps beside it. The supercell has 90 atoms, and its images lie 11.6 Å apart. There, at one mean-value k-point, away from Γ, VASP relaxed 71 defect structures with PBEsol, and then, with r²SCAN, each defect's best at each charge that it held. A relaxation stops, often at its first step in the second functional, once it is predicted to gain under 4 meV more in the first or 8 meV in the second, and that gain is counted. One that runs out of steps may have up to 50 meV left. The size correction (after Kumagai and Oba) uses a static permittivity of 8.7.", "A limit is the Fermi level at which the first of these native defects costs nothing, and says nothing of whether a dopant dissolves or is shallow.", "The remaining notes are on the crystal's structure and ground state.", "The gap in r²SCAN is typically 20 to 30% too narrow, by our tests."], "caution": "Some of these results are doubtful; see the notes after them.", "structure": {"cell": {"a": 3.851, "c": 27.201}, "sites": [["Zn", "2a", 0, 0, 0], ["Zn", "4e", 0, 0, 0.1957], ["Zn", "4e", 0, 0, 0.4022], ["Se", "2c", 0, 0.5, 0.25], ["S", "4f", 0, 0.5, 0.0489], ["S", "4f", 0, 0.5, 0.6468]], "relaxed_in": "r²SCAN", "starting_structure": "a calculated one from the Materials Project"}, "values": {"host_band_gap_eV": 3.05, "p_type_limit_above_valence_band_eV": -0.35, "n_type_limit_below_conduction_band_eV": 0.11, "growth_for_these_limits": "the best for each doping"}, "ground_state": {"method": "r²SCAN", "program": "our DFT code", "energy_above_hull_meV_per_atom": 6, "magnetic_order": "none"}, "notes_on_the_results": {"notes": ["Aligned by the mean electrostatic potential, HSE06's valence-band top lies 0.41 eV below r²SCAN's, and its conduction-band bottom 0.20 eV above r²SCAN's, whose gap is 2.43 eV with the supercell's settings. The chemical potentials are bounded by the crystal's competing phases, calculated in our DFT code with r²SCAN at 0 K. Any lower form of its own formula is ignored. These energies put the crystal 6 meV per atom above its competing phases of other formulas, which is within the functional's error, so it is taken as level with them, which narrows the chemical potentials' range or fixes them.", "p-type limit: −0.35 eV, counted from the valence-band top into the gap, and so inside the band. Only with the Fermi level there would interstitial Zn (2+) cost nothing. In a gap this wide, the error in that edge leaves it open whether p-type doping is hindered. This is with chemical potentials, counted from the elements at 0 K, of −1.70 eV for Zn, 0.00 eV for Se and −0.26 eV for S, in equilibrium with elemental Se, solid ZnS from the Materials Project and solid ZnSe from the Materials Project.", "In that growth, with the Fermi level at the valence-band top, the formation energies, in the order in which the donors would pin it, are 0.69 eV for interstitial Zn (2+), 0.80 eV for the Se vacancy (2+), 0.81 eV for the S vacancy (2+), 0.94 eV for Se on Zn (2+), 3.33 eV for Zn on Se (4+), 3.46 eV for Zn on S (4+), 1.79 eV for S on Zn (2+), 3.31 eV for Zn on Se (3+, spin 1/2), 3.43 eV for Zn on S (3+, spin 1/2), 1.28 eV for Se on Zn (+, spin 1/2), 3.02 eV for Zn on Se (2+), 3.09 eV for Zn on S (2+), 1.89 eV for S on Zn (+, spin 1/2), 2.63 eV for the Se vacancy (+, spin 1/2), 3.09 eV for interstitial Zn (+, spin 1/2), 4.34 eV for Zn on Se (+, spin 1/2) and 4.69 eV for Zn on S (+, spin 1/2). Where a defect costs more at a greater charge, by these energies it never takes that charge with the Fermi level in the gap. Interstitial Zn (2+) has 2 S at 2.34 Å and 2 Se at 2.43 Å.", "n-type limit: 0.11 eV, counted from the conduction-band bottom into the gap. With the Fermi level there, the Zn vacancy (2−) costs nothing. The mean of this limit and that from DD-RSH-CAM's edge is too near zero to tell whether n-type doping is hindered. This is with chemical potentials, counted from the elements at 0 K, of 0.00 eV for Zn, −1.70 eV for Se and −1.96 eV for S, in equilibrium with elemental Zn, solid ZnS from the Materials Project and solid ZnSe from the Materials Project.", "In that growth, with the Fermi level at the conduction-band bottom, the formation energies, in the order in which the acceptors would pin it, are −0.21 eV for the Zn vacancy (2−), 0.90 eV for the Se vacancy (2−), 1.38 eV for the S vacancy (2−), 2.42 eV for Zn on Se (2−), 5.07 eV for Zn on S (4−), 2.78 eV for Zn on S (2−), 1.40 eV for the Se vacancy (−, spin 1/2), 1.72 eV for the S vacancy (−, spin 1/2), 3.97 eV for interstitial S (2−), 2.04 eV for the Zn vacancy (−, spin 1/2), 2.12 eV for Zn on Se (−, spin 1/2), 4.94 eV for interstitial Se (2−), 2.53 eV for Zn on S (−, spin 1/2), 4.87 eV for interstitial S (−, spin 1/2) and 5.60 eV for interstitial Se (−, spin 1/2). Where a defect costs more at a greater charge, by these energies it never takes that charge with the Fermi level in the gap. Around the Zn vacancy (2−), its 2 nearest S (at first 2.34 Å away) move about 0.05 Å inwards, and its 2 nearest Se (at first 2.43 Å away) move about 0.15 Å inwards.", "HSE06 often falls short in a gap this wide. DD-RSH-CAM, a hybrid whose exact exchange follows the crystal's screening in r²SCAN, puts the band edges 3.7 eV apart, by our DFT code and without spin–orbit coupling. With its edges in place of HSE06's, the same defects would give a p-type limit of 0.05 eV and an n-type limit of 0.37 eV. In our tests on four oxides and nitrides, published n-type limits lay within about 0.2 eV of DD-RSH-CAM's, and three p-type ones between the two hybrids'.", "S on Zn (4+), S on Zn (3+), Se on Zn (4+) and Se on Zn (3+) are left out, since each doesn't hold that charge here, and takes electrons from the valence band or from distant atoms. Zn on S (3−), Zn on Se (4−) and Zn on Se (3−) are left out, since each doesn't hold that charge here, and gives electrons to the conduction band or to distant atoms. Whether a defect holds a charge was tested only in PBEsol or r²SCAN, so a state that is left out might be held with the Fermi level between r²SCAN's band edge and HSE06's. Both limits lie beyond r²SCAN's own band edges, so such a state could pin the Fermi level sooner. A hole or an electron in a wide orbital that is made of a band's own states is taken to move with that band's edge from r²SCAN to HSE06. The formation energies above include that change, which is 0.41 eV for the Zn vacancy (−, spin 1/2)."]}, "run_times": {"this_property": ["Our DFT code, r²SCAN single point (10 atoms, 49 k-points): 9 s on 4 vCPUs (AMD EPYC).", "Our DFT code, HSE06 single point (10 atoms, 49 k-points): 41 s on 16 vCPUs (AMD EPYC).", "Our DFT code, r²SCAN single point with band energies (10 atoms, 144 k-points, bands at 4 k-points): 14 s on 4 vCPUs (AMD EPYC).", "Our DFT code, r²SCAN DFPT Γ-point phonons, permittivity and Born charges with their ground state (10 atoms, 81 k-points, further k-points of its own for the field's response): 33 s on 16 vCPUs (AMD EPYC).", "pydefect, finite-size charge corrections, 104 runs: 1 to 4 s each on 4 vCPUs, summing to 4.7 min.", "Our DFT code, r²SCAN DFPT permittivity and Born charges with their ground state (10 atoms, 81 k-points, further k-points of its own for the field's response): 19 s on 16 vCPUs (AMD EPYC).", "Our DFT code, RPA@r²SCAN dielectric matrix at one q-point with its ground state (10 atoms, 9 k-points, 841 empty bands, 150 eV screening cutoff): 36 s on 16 vCPUs (AMD EPYC).", "Our DFT code, DD-RSH-CAM single point (10 atoms, 49 k-points): 44 s on 16 vCPUs (AMD EPYC).", "Its runs, timed or not, include those on the perfect crystal, and any on an element, but not those behind its hull of competing phases."]}}